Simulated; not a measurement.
{"formula": "Li4SnS4", "space_group": "Pnma", "property": "Seebeck coefficient against doping and temperature", "of": {"carriers": "holes"}, "method": {"name": "Boltzmann equation at a constant relaxation time, on HSE06's bands with spin–orbit coupling, as our own script fitted them to its levels and r²SCAN's", "program": "The DFT code and BoltzTraP2 26.3.1", "known_error": "In our only tests with gaps over 1 eV in r²SCAN, on three oxides and TiCoSb, whose gaps reach 2.2 eV, it fell short of all 14 measured coefficients, typically by a third. Our checks add no k-points between the lines that a note describes, so a value can occasionally be off by several times what they show, above all where many bands cross near an edge, as in a supercell."}, "notes": ["Each mass is that of one parabolic band with as many holes and the same conductivity or Seebeck coefficient.", "The values without an axis are for grains of all orientations side by side.", "While one sign of carrier conducts, the coefficient depends on how the relaxation time changes with energy, and not on its length. The second set of values has scattering in proportion to the density of states, which in doped crystals missed measurements by more, nearly always falling short, and sometimes had the wrong sign.", "Doping only moves the Fermi level in the static crystal's bands, which is crude at 10²¹ per cm³. Phonon drag and polarons are left out, and whether the crystal can be so doped or so heated isn't calculated.", "The remaining notes are on the crystal's structure and ground state.", "The gap in r²SCAN is typically 20 to 30% too narrow, by our tests."], "caution": "The crystal's structure or ground state is in some doubt; see the notes after the results.", "structure": {"cell": {"a": 14.254, "b": 7.89, "c": 6.349}, "sites": [["Li", "4a", 0, 0, 0], ["Li", "4c", 0.0911, 0.25, 0.3732], ["Li", "8d", 0.1775, 0.5041, 0.822], ["Sn", "4c", 0.4084, 0.25, 0.8578], ["S", "4c", 0.0692, 0.25, 0.7648], ["S", "4c", 0.418, 0.25, 0.2342], ["S", "8d", 0.1603, 0.0003, 0.2135]], "relaxed_in": "r²SCAN", "starting_structure": "a calculated one from the Materials Project"}, "values": {"net_doping_per_cm3": [1e+18, 1e+19, 1e+20, 1e+21], "seebeck_coefficient_microvolt_per_K": {"300 K": [524, 329, 160, 69], "600 K": [659, 462, 273, 122], "900 K": [734, 536, 341, 165]}, "seebeck_coefficient_with_scattering_by_density_of_states_microvolt_per_K": {"300 K": [452, 257, 82, 15], "600 K": [560, 363, 174, 35], "900 K": [635, 437, 242, 73]}, "seebeck_coefficient_by_axis_microvolt_per_K": {"a": {"300 K": [540, 344, 166, 55], "600 K": [656, 458, 267, 116], "900 K": [737, 539, 344, 175]}, "b": {"300 K": [577, 383, 218, 84], "600 K": [714, 517, 323, 146], "900 K": [771, 573, 376, 188]}, "c": {"300 K": [507, 312, 140, 60], "600 K": [633, 436, 248, 104], "900 K": [707, 509, 315, 142]}}, "conductivity_over_relaxation_time_1e18_per_ohm_m_s": {"300 K": [0.026, 0.25, 2.2, 15], "600 K": [0.018, 0.18, 1.7, 13], "900 K": [0.012, 0.12, 1.2, 9.8]}, "conductivity_over_relaxation_time_by_axis_1e18_per_ohm_m_s": {"a": {"300 K": [0.011, 0.11, 1.0, 6.4], "600 K": [0.008, 0.08, 0.76, 5.3], "900 K": [0.0056, 0.056, 0.54, 4.3]}, "b": {"300 K": [0.013, 0.13, 1.4, 18], "600 K": [0.015, 0.15, 1.5, 15], "900 K": [0.013, 0.13, 1.3, 12]}, "c": {"300 K": [0.053, 0.52, 4.1, 22], "600 K": [0.03, 0.3, 2.8, 18], "900 K": [0.019, 0.19, 1.8, 13]}}, "fermi_level_below_the_valence_band_top_eV": {"300 K": [-0.09, -0.03, 0.04, 0.18], "600 K": [-0.26, -0.14, -0.02, 0.14], "900 K": [-0.47, -0.29, -0.11, 0.1]}, "conductivity_mass_in_electron_masses": {"300 K": [1.1, 1.1, 1.3, 1.8], "600 K": [1.6, 1.6, 1.7, 2.2], "900 K": [2.3, 2.3, 2.3, 2.9]}, "seebeck_mass_in_electron_masses": {"300 K": [1.3, 1.3, 1.5, 2.4], "600 K": [1.8, 1.8, 1.9, 2.3], "900 K": [2.1, 2.1, 2.2, 2.3]}, "highest_power_factor_over_relaxation_time_1e10_W_per_m_K2_s": {"300 K": 8.1, "600 K": 19, "900 K": 27}, "doping_at_that_power_factor_per_cm3": {"300 K": 6e+20, "600 K": 7e+20, "900 K": 9e+20}, "seebeck_coefficient_at_that_power_factor_microvolt_per_K": {"300 K": 89, "600 K": 144, "900 K": 170}, "with_a_coefficient_of_at_least_100_microvolt_per_K": {"highest_power_factor_over_relaxation_time_1e10_W_per_m_K2_s": {"300 K": 7.8}, "doping_at_that_power_factor_per_cm3": {"300 K": 4e+20}, "seebeck_coefficient_at_that_power_factor_microvolt_per_K": {"300 K": 100}}, "gap_of_these_bands_eV": 3.46}, "ground_state": {"method": "r²SCAN", "program": "dft", "energy_above_hull_meV_per_atom": 0, "magnetic_order": "none"}, "notes_on_the_results": {"notes": ["The bands are r²SCAN's, corrected by a fit to HSE06's own levels at 35 k-points. Near the edges the fit misses a point that is left out of it by about 4 meV, on average.", "The bands have a gap of 3.46 eV, against a gap of 2.86 eV in r²SCAN with spin–orbit coupling.", "The sums count the calculated bands' states within 1.2 eV of the band edges, with BoltzTraP2's limit on the Fermi function's argument (fd._FD_XMAX) set to 60. For the second set, our script finds the mean squared velocity at each energy in bins of 0.005 meV, on up to eight randomly shifted k-meshes.", "BoltzTraP2 interpolated the bands from 612 k-points that symmetry leaves distinct, and misses further points near the edges by about 1 meV. The crystal's lattice planes lie up to 14.3 Å apart, so each k-point near a band edge was put on a line of 16 across the zone, at right angles to those planes. As a check, the sums were repeated with lines of half as many, and with a Fourier series that is smoother from one line to the next, each time with other random shifts. That changes the given tables of Seebeck coefficients and conductivities by 5% or less, with a coefficient's size taken as at least 86 μV/K and at most 500.", "The highest power factor is sought among the dopings of 10¹⁷ to 10²¹ per cm³ that give the coefficient the carriers' own sign, and leave the Fermi level within 0.5 eV of the gap. At 300 K its coefficient is under 100 μV/K in size, so the carriers' own conduction of heat would leave a poor thermoelectric.", "The remaining notes are on the crystal's structure and ground state.", "Learned potentials relaxed some other structures of this formula and put them higher, and DFT didn't calculate them, so one may still be lower."]}, "run_times": {"this_property": ["r²SCAN+SOC single point with band energies, 7 runs (36 atoms, 18 k-points): from 27 s (bands at 5 k-points) to 1.9 min (bands at 43 k-points) on 16 vCPUs (Intel Xeon), summing to 8.0 min.", "Gaussian-process model of a hybrid's correction to the bands, 3 runs: 1 to 2 s each on 4 vCPUs (AMD EPYC), summing to 5 s.", "HSE06+SOC single point with band energies, 5 runs (36 atoms, 8 k-points, bands at 6 k-points, light settings): 3.1 to 5.7 min each on 32 vCPUs (Intel Xeon), summing to 22 min.", "r²SCAN+SOC single point with band energies, 6 runs (36 atoms, 18 k-points): from 93 s to 7.7 min (both of those: bands at 71 k-points) on 16 vCPUs (Intel Xeon), summing to 30 min.", "BoltzTraP2, band interpolation and Boltzmann transport, 3 runs (36 atoms, 24 bands): from 12 s (321 irreducible k-points) to 19 s (612 irreducible k-points) on 4 vCPUs (Intel Xeon), summing to 50 s.", "Together these used 22 vCPU-hours."]}}